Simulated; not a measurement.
{"material": "amorphous Sn₇₉Ga₁₃In₈ oxide", "nominal_atomic_percent": {"Ga": 4.49, "In": 2.76, "O": 65.46, "Sn": 27.29}, "how_its_cells_were_made": "The learned potential PET-MAD-S 1.6 cooled 6 melts of about 100 atoms (starting temperature 3300 to 3700 K) at 73 to 81 K/ps, with its pressure corrected to DFT's, to 45% of their starting temperature, and then to 300 K in a few ps. VASP, in r²SCAN+rVV10 without spin, then relaxed each glass's atoms and volume at 0 K. Springs kept the hot anions from pairing. So fast a quench leaves more disorder than a real glass has, and the composition may really crystallise or unmix.", "cells": 6, "density": {"method": "The volume that VASP's r²SCAN+rVV10 gave after the learned potential's quench.", "known_error": "It was 4% from the measured density (root mean square) in 45 oxide glasses and dense films.", "g_per_cm3": 6.53}, "thermal_conductivity": {"method": "Calculated by the harmonic theory of Allen and Feldman, in r²SCAN+rVV10 without spin, by our plane-wave PAW DFT code. That relaxed each cell's atoms again at its volume, to 0.003 eV/Å, and found its force constants by perturbation theory, at 500 eV and Γ. They were interpolated to 4×4×4 wavevectors, with the long-ranged forces of the Born charges. A mode's diffusivity sums its couplings to the others by the heat flux, and we gave that sum's delta function a Gaussian's standard deviation of 1.1 meV, which is four spacings of the lower half of the modes. The modes have Bose–Einstein statistics, and the structure is frozen at every temperature. Anharmonicity, the long free paths of sound waves, any electrons' heat and a film's interfaces are left out.", "known_error": "It usually reads low, and it failed its check on films. For about 55 bulk oxide glasses at room temperature, it gave a median 0.8 of the measured value, and 0.65 to 1.1 for eight in ten. About a quarter of those were measured as diffusivities, which we multiplied by our own heat capacities. For 19 oxide and nitride films the median was 0.8 too, but that range was 0.5 to 1.6, and it predicted the changes between one laboratory's films no better than assuming none. In–Zn and In–Ga–Zn oxides read 0.45 to 0.75, and no oxide of Hf or Zr could be checked. Other temperatures are nearly unchecked, and the cold values can be much lower still, as Si₃N₄'s was at 100 K.", "numerical_tests": "In tests on three to fourteen oxide cells each, other k-points, a higher cutoff or HSE06 moved the value at 300 K by under 2%. Twice the atoms moved Al₂O₃'s by 2%, and SiO₂'s by −1 ± 8%. VASP's force constants, with our own sum, agreed within 3% in two cells.", "cautions": ["Some of these results are doubtful; see the notes after them."], "at_300_k_w_per_m_k": 0.847, "its_standard_error_over_the_cells": 0.02, "by_cell_at_300_k_w_per_m_k": {"1": 0.88, "2": 0.913, "3": 0.786, "4": 0.839, "5": 0.861, "6": 0.805}, "thermal_diffusivity_at_300_k_mm2_per_s": 0.34, "by_temperature_w_per_m_k": {"100 K": 0.446, "150 K": 0.603, "200 K": 0.714, "250 K": 0.792, "300 K": 0.847, "400 K": 0.916, "500 K": 0.954, "600 K": 0.976}, "notes_on_the_results": {"cautions": ["In cell 3, some interpolated modes away from Γ are imaginary, and are left out."]}}, "minimum_thermal_conductivity": {"method": "Cahill and Pohl's formula, for comparison, with the speeds of sound from Voigt's averages of VASP's r²SCAN+rVV10 elastic constants. For those a learned potential proposed how the ions follow a strain.", "known_error": "For about 75 oxides and nitrides, the value at 300 K was a median 1.0 times the measured one, and 0.7 to 1.6 for eight in ten. Such cells' Young's moduli average about a fifth under the measured ones, so the speeds are probably a tenth low.", "longitudinal_and_transverse_speeds_km_per_s": [5.34, 2.77], "at_300_k_w_per_m_k": 0.99, "at_high_temperature_w_per_m_k": 1.1}, "thermodynamics": {"method": "Our harmonic sums over the same r²SCAN+rVV10 modes of our DFT code, at constant volume.", "known_error": "They weren't checked against measurements. They leave out anharmonicity, expansion, the glass transition and the configurational entropy.", "heat_capacity_j_per_g_k": {"100 K": 0.157, "150 K": 0.237, "200 K": 0.299, "250 K": 0.347, "300 K": 0.382, "400 K": 0.426, "500 K": 0.452, "600 K": 0.467}, "vibrational_entropy_at_300_k_j_per_k_and_mole_of_atoms": 19.6, "zero_point_energy_mev_per_atom": 68.8}, "vibrations": {"method": "Our sums over the same harmonic r²SCAN+rVV10 modes and Allen–Feldman diffusivities of our DFT code, with the cells pooled. A participation ratio is 1 where all atoms share a mode's energy equally.", "known_error": "They weren't checked against measurements. In four cells of various glasses, VASP's wavenumbers agreed within about 5 cm⁻¹ (root mean square). So small a cell describes the lowest band poorly, and overstates a localised mode's participation ratio.", "columns": ["per cent of the modes", "their mean diffusivity in mm²/s", "per cent of the conductivity at 300 K", "their mean participation ratio at Γ", "per cent of the infrared intensity at Γ, by the Born charges of every cell"], "by_wavenumber_per_cm": {"0 to 50": [1.3, 1.023, 5.3, 0.17, 0.2], "50 to 100": [6.9, 0.542, 14.3, 0.26, 0.9], "100 to 150": [9.9, 0.46, 17.2, 0.31, 1.7], "150 to 200": [9.6, 0.408, 14.4, 0.37, 4.4], "200 to 250": [9.2, 0.342, 11.2, 0.4, 6.4], "250 to 300": [8.5, 0.277, 8.0, 0.39, 8.5], "300 to 350": [6.6, 0.235, 5.0, 0.35, 8.1], "350 to 400": [5.4, 0.208, 3.4, 0.27, 8.0], "400 to 450": [6.0, 0.235, 3.9, 0.26, 11.4], "450 to 500": [6.4, 0.261, 4.3, 0.28, 12.0], "500 to 550": [6.1, 0.274, 3.9, 0.28, 12.8], "550 to 600": [5.9, 0.263, 3.3, 0.26, 9.4], "600 to 650": [5.1, 0.249, 2.5, 0.24, 6.4], "650 to 700": [5.2, 0.221, 2.0, 0.21, 4.6], "700 to 750": [4.3, 0.151, 1.0, 0.14, 2.6], "750 to 800": [2.5, 0.06, 0.2, 0.07, 1.3], "800 to 850": [1.2, 0.019, 0.0, 0.03, 1.0], "850 to 900": [0.1, 0.007, 0.0, 0.02, 0.1]}}, "dielectric_response": {"method": "Perturbation theory in r²SCAN+rVV10 by our DFT code, on a shifted 2×2×2 mesh, with the ions' part from the harmonic modes at Γ. One soft mode can dominate that part in a cell, so these are medians over every cell.", "known_error": "These weren't themselves checked against measurements. In 356 oxide cells both constants were a median 2% above those of a method in VASP, whose static constant erred by about 25% against measured oxides. That one was 1.6 to 1.8 times too high for five of nine films with much La or Zr, and only 0.4 to 0.6 of the four highest measured constants, those of Nb₂O₅, SrTa₂O₆, LaLuO₃ and a bismuth borate.", "electronic_dielectric_constant": 4.29, "static_dielectric_constant": 15.9, "mean_born_charges_e": {"Ga": 3.14, "In": 3.43, "O": -2.09, "Sn": 4.15}}, "run_times": ["r²SCAN+rVV10 relaxation, perturbation theory with a field and Allen–Feldman sums in our DFT code, 6 runs (99 to 101 atoms): 596 to 733 s each on 16 vCPUs (AMD EPYC)."]}